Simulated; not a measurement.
{"material": "amorphous Si₆₁B₃₉ oxide", "family": "silicate glasses and oxynitrides", "design": {"base": "Si", "second": "B", "second_percent": 39, "third": null, "third_percent": 0, "fourth": null, "fourth_percent": 0, "nitrogen": 0}, "nominal_atomic_percent": {"B": 13.9, "O": 64.35, "Si": 21.75}, "method": "One cell of this glass, which learned potentials quenched from the melt and DFT then relaxed. One cell's values scatter about the glass's. Springs kept the hot anions from pairing. So fast a quench leaves more disorder than a real glass has, and the composition may really crystallise or unmix. VASP then calculated the cells in r²SCAN+rVV10 at one k-point, without spin. A learned potential proposes how the ions follow a strain or a field, and directions in which it slides are pinned. That can leave one cell's modulus a fifth too high. The moduli are Voigt's averages, an upper bound. Neighbours are counted within 1.32 times the cation's usual distance to its three nearest anions, and their means are over the cations. The mean bond length averages each kind of bond's median. The formation energy is from the elements' crystals and molecules, with no correction. The electrons' responses are plain r²SCAN's. The spectrum is of independent electrons on a finer mesh, with the empty bands raised by HSE06's shift. Tauc's line is fitted where α is 30,000 to 200,000 per cm, and no gap is given where it ends well below the cells' lowest transitions. The index is at 633 nm, from ε∞ in a finite field, with that spectrum's dispersion.", "check_against_measurements": {"summary": "Against measurements on dense films and bulk glasses of oxides and oxynitrides, this method's mean error, and its root-mean-square error in a change, were: density 1% low and 5% (45 cases); Young's modulus 18% low and 21% (29 cases); index 1% high and 3% (34 cases); dielectric constant κ 3% low and 37% (76 cases); Tauc gap 13% low and 23% (31 cases, and 1 with no value). Over amorphous materials of all sorts, they were 1% high and 2% for 50 bond lengths, and 1% high and 13% for 53 coordination numbers. No formation energy or thermal conductivity was compared.", "properties": {"density": {"bar": "met", "least_change_taken_as_resolved": "12%"}, "Young's modulus": {"bar": "missed, with an error in a change of 21% (23% among films), against a bar of 11% and 64% for predicting no change", "least_change_taken_as_resolved": "26%"}, "refractive index": {"bar": "missed, with an error in a change of 4.1% among films, against a bar of 3.5% and 19% for predicting no change", "least_change_taken_as_resolved": "7%"}, "dielectric constant κ": {"bar": "missed, with an error in a change of 37% (45% among films), against a bar of 15% and 90% for predicting no change", "least_change_taken_as_resolved": "45%"}, "Tauc gap": {"bar": "missed, with an error in a change of 23%, against a bar of 9% and 39% for predicting no change", "least_change_taken_as_resolved": "26%"}, "mean bond length": {"bar": "missed, with an error in a change of 2.7% among films, against a bar of 2% and 22% for predicting no change", "least_change_taken_as_resolved": "4%"}, "mean coordination number": {"bar": "missed, with an error in a change of 13% (15% among films), against a bar of 10% and 69% for predicting no change", "least_change_taken_as_resolved": "17%"}}}, "atoms_in_the_cell": {"B": 14, "O": 65, "Si": 22}, "density_g_per_cm3": 2.173, "youngs_modulus_gpa": 50.148, "mean_coordination": 3.611, "mean_bond_length_angstrom": 1.535, "formation_energy_ev_per_atom": -2.825, "static_dielectric_constant": 3.779, "refractive_index": 1.479, "tauc_gap_ev": 8.415, "bulk_modulus_gpa": 36.006, "shear_modulus_gpa": 19.777, "electronic_dielectric_constant": 2.166, "hse06_gap_between_levels_at_gamma_ev": 7.484, "failures": [], "structure_from_the_learned_potential": {"cubic_cell_side_angstrom": 11.136, "positions_angstrom": {"B": [[8.327, 8.534, 10.451], [5.708, 4.253, 0.313], [3.862, 10.899, 4.413], [6.613, 7.331, 4.098], [3.118, 2.431, 9.0], [9.837, 4.123, 1.695], [9.377, 0.272, 1.159], [2.507, 1.457, 1.473], [7.094, 2.379, 8.317], [4.775, 9.431, 2.542], [1.114, 7.438, 0.485], [6.258, 5.178, 2.768], [0.236, 8.677, 7.258], [4.116, 2.214, 4.609]], "O": [[3.54, 3.41, 4.255], [6.184, 10.112, 6.256], [9.1, 3.451, 2.615], [1.946, 6.919, 1.441], [3.765, 9.912, 5.357], [7.923, 7.469, 4.464], [9.057, 7.531, 2.048], [3.87, 9.846, 10.7], [3.921, 8.384, 2.396], [6.033, 0.364, 0.374], [3.43, 1.04, 4.685], [1.673, 8.052, 3.753], [8.034, 2.143, 4.485], [5.894, 4.863, 1.501], [0.149, 6.009, 6.011], [0.494, 4.904, 8.258], [1.787, 0.935, 2.493], [4.528, 8.089, 7.034], [2.681, 9.884, 8.681], [5.565, 2.9, 0.164], [6.282, 1.898, 2.484], [0.973, 8.763, 6.117], [6.259, 6.494, 3.089], [10.092, 5.948, 3.736], [1.195, 4.542, 4.129], [5.363, 10.567, 8.646], [7.172, 9.201, 10.748], [9.302, 1.316, 0.264], [6.578, 4.252, 3.72], [6.474, 3.584, 8.183], [3.64, 1.223, 9.374], [9.23, 5.082, 0.934], [1.539, 8.436, 10.789], [10.525, 3.007, 9.721], [10.244, 8.52, 4.243], [3.858, 1.386, 1.477], [2.576, 4.131, 1.913], [0.395, 7.575, 8.068], [10.554, 11.126, 1.798], [9.408, 9.202, 9.936], [8.072, 2.244, 9.261], [10.052, 0.506, 9.034], [3.913, 3.521, 8.867], [10.994, 6.961, 0.356], [8.294, 10.646, 1.472], [4.442, 10.585, 3.216], [7.974, 10.275, 8.088], [3.309, 6.012, 3.504], [10.456, 9.629, 7.519], [6.709, 1.355, 7.497], [5.634, 8.088, 4.675], [3.502, 7.425, 9.36], [0.012, 3.787, 1.579], [0.733, 10.492, 4.103], [1.835, 2.147, 0.487], [1.429, 4.456, 10.589], [10.626, 1.607, 3.83], [2.539, 6.264, 7.193], [10.036, 3.769, 5.12], [5.619, 4.994, 10.315], [6.007, 9.382, 1.959], [5.448, 2.196, 4.923], [4.983, 5.712, 7.927], [1.781, 2.568, 8.735], [8.453, 7.201, 10.717]], "Si": [[6.605, 2.635, 3.887], [9.458, 6.67, 0.726], [9.472, 10.188, 8.652], [5.043, 9.031, 5.848], [6.568, 10.883, 7.621], [1.443, 3.681, 0.862], [2.749, 7.365, 2.781], [5.263, 4.415, 8.838], [0.627, 8.962, 4.559], [3.928, 10.787, 9.323], [2.665, 4.52, 3.485], [5.414, 1.635, 1.154], [6.857, 10.189, 0.855], [9.312, 7.369, 3.634], [9.493, 1.774, 9.857], [9.477, 2.712, 4.021], [0.939, 6.189, 7.404], [3.881, 6.882, 7.87], [2.84, 8.789, 9.926], [0.774, 3.716, 9.287], [10.954, 5.058, 4.775], [0.332, 0.485, 3.035]]}}, "structure_relaxed_by_dft": {"cubic_cell_side_angstrom": 11.14, "positions_angstrom": {"B": [[8.336, 8.541, 10.461], [5.703, 4.261, 0.324], [3.843, 10.894, 4.42], [6.617, 7.352, 4.087], [3.112, 2.428, 9.022], [9.839, 4.117, 1.683], [9.392, 0.274, 1.165], [2.515, 1.472, 1.465], [7.085, 2.374, 8.349], [4.774, 9.43, 2.547], [1.116, 7.431, 0.489], [6.252, 5.175, 2.781], [0.235, 8.686, 7.261], [4.102, 2.206, 4.609]], "O": [[3.527, 3.401, 4.249], [6.18, 10.125, 6.26], [9.108, 3.432, 2.606], [1.946, 6.921, 1.45], [3.761, 9.909, 5.371], [7.933, 7.504, 4.435], [9.067, 7.551, 2.028], [3.87, 9.85, 10.711], [3.938, 8.371, 2.38], [6.042, 0.361, 0.369], [3.416, 1.033, 4.689], [1.701, 8.049, 3.765], [8.033, 2.137, 4.487], [5.872, 4.857, 1.52], [0.15, 6.018, 5.998], [0.514, 4.897, 8.237], [1.785, 0.986, 2.497], [4.552, 8.084, 7.038], [2.682, 9.882, 8.682], [5.57, 2.904, 0.163], [6.279, 1.895, 2.486], [0.972, 8.781, 6.118], [6.256, 6.49, 3.105], [10.088, 5.957, 3.72], [1.191, 4.557, 4.107], [5.361, 10.56, 8.653], [7.178, 9.199, 10.771], [9.318, 1.324, 0.276], [6.58, 4.245, 3.73], [6.453, 3.572, 8.206], [3.642, 1.22, 9.391], [9.226, 5.085, 0.937], [1.541, 8.434, 10.796], [10.521, 3.019, 9.723], [10.274, 8.523, 4.226], [3.864, 1.381, 1.466], [2.578, 4.128, 1.906], [0.396, 7.575, 8.063], [10.574, 11.125, 1.798], [9.415, 9.228, 9.957], [8.059, 2.251, 9.299], [10.042, 0.519, 9.041], [3.898, 3.53, 8.92], [11.003, 6.947, 0.357], [8.304, 10.655, 1.478], [4.409, 10.576, 3.217], [7.971, 10.26, 8.104], [3.324, 6.005, 3.501], [10.46, 9.637, 7.533], [6.72, 1.345, 7.522], [5.638, 8.111, 4.667], [3.492, 7.424, 9.358], [0.012, 3.784, 1.563], [0.77, 10.491, 4.082], [1.847, 2.153, 0.466], [1.43, 4.464, 10.584], [10.621, 1.591, 3.84], [2.542, 6.285, 7.173], [10.045, 3.777, 5.102], [5.613, 5.008, 10.33], [6.021, 9.404, 1.985], [5.439, 2.184, 4.919], [4.972, 5.702, 7.933], [1.774, 2.56, 8.747], [8.469, 7.199, 10.7]], "Si": [[6.602, 2.628, 3.893], [9.462, 6.67, 0.715], [9.475, 10.199, 8.663], [5.047, 9.035, 5.852], [6.57, 10.879, 7.634], [1.445, 3.685, 0.852], [2.765, 7.36, 2.781], [5.252, 4.415, 8.857], [0.65, 8.967, 4.555], [3.927, 10.791, 9.33], [2.668, 4.518, 3.478], [5.42, 1.635, 1.147], [6.866, 10.193, 0.866], [9.324, 7.389, 3.614], [9.49, 1.786, 9.872], [9.477, 2.705, 4.02], [0.942, 6.192, 7.391], [3.885, 6.884, 7.868], [2.841, 8.792, 9.933], [0.772, 3.719, 9.284], [10.956, 5.071, 4.758], [0.344, 0.491, 3.034]]}}, "run_times": ["melt and quench on the learned potential PET-MAD-S 1.6 (with VASP's single points, to correct its pressure), 6 runs (101 atoms): 6,829 to 8,253 s each on 4 vCPUs (AMD EPYC).", "r²SCAN+rVV10 relaxation in VASP, 6 runs (101 atoms): 195 to 372 s each on 16 vCPUs (AMD EPYC, Intel Xeon).", "r²SCAN response to a field in VASP, 4 runs (101 atoms): 624 to 1,955 s each on 16 vCPUs (AMD EPYC, Intel Xeon).", "r²SCAN response to a field in VASP (again, by damped steps, as the Born charges had missed their sum rule), 3 runs (101 atoms): 1,307 to 2,708 s each on 16 vCPUs (AMD EPYC).", "r²SCAN+rVV10 force constants in VASP, 4 runs (101 atoms): 436 to 773 s each on 16 vCPUs (AMD EPYC, Intel Xeon).", "r²SCAN+rVV10 elastic constants in VASP, 6 runs (101 atoms): 691 to 1,193 s each on 16 vCPUs (AMD EPYC).", "HSE06 levels in VASP, 4 runs (101 atoms): 136 to 221 s each on 16 vCPUs (AMD EPYC).", "r²SCAN optical spectrum in VASP, 4 runs (101 atoms): 351 to 750 s each on 16 vCPUs (AMD EPYC, Intel Xeon)."]}